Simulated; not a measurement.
{"formula": "Zr4RuCu3", "space_group": "P4/mmm", "property": "Mössbauer parameters", "of": {"nucleus": "99Ru"}, "method": {"name": "r²SCAN", "program": "dft", "known_error": "In our tests its isomer shifts missed 11 measured ones by 0.06 mm/s on average, of a range of 1.9."}, "notes": ["The parameters are for atoms at rest. Velocities are for the γ ray of 89.4 keV. The coupling is eQVzz, for the excited level's tabulated quadrupole moment Q of +231 mb (Stone, IAEA, INDC(NDS)-0833, 2021).", "The isomer shift is against Ru metal, from the density at the nucleus by a straight line that is fitted to the measured shifts of 11 sites. Four of those are complex ions, which we calculated in salts of our own choice. We haven't compared this nucleus's calculated couplings with measured ones."], "values": {"sites": {"Ru": {"isomer_shift_mm_per_s": 0.25, "quadrupole_coupling_mm_per_s": -0.2, "Vzz_1e21_V_per_m2": -2.64, "asymmetry": 0, "Vzz_axis": "along c"}}}, "structure": {"cell": {"a": 4.598, "c": 6.538}, "sites": [["Zr", "4i", 0, 0.5, 0.2496], ["Ru", "1a", 0, 0, 0], ["Cu", "1b", 0, 0, 0.5], ["Cu", "1c", 0.5, 0.5, 0], ["Cu", "1d", 0.5, 0.5, 0.5]], "relaxed_in": "r²SCAN", "starting_structure": "a calculated one from the Alexandria database"}, "ground_state": {"method": "r²SCAN", "program": "dft", "energy_above_hull_meV_per_atom": 56, "magnetic_order": "none"}, "notes_on_the_results": {"notes": ["By Löwdin's projections, Ru's d orbitals hold 7.43 electrons, and dxy + dx²−y² − (dxz + dyz)/2 − dz² is −0.04, with z along the axis of Vzz. These counts move charge from anions to cations, so they compare only between sites with like neighbours, and to about 0.03 electron. A positive imbalance makes Vzz more positive, but uneven p orbitals, which aren't counted, often outweigh it."]}, "run_times": {"this_property": ["r²SCAN single point with electric field gradients (8 atoms, 2,916 k-points): 18 s on 16 vCPUs (AMD EPYC).", "r²SCAN single point with electric field gradients (8 atoms, 1,372 k-points): 35 s on 4 vCPUs (AMD EPYC).", "r²SCAN single point (8 atoms, 640 k-points): 19 s on 4 vCPUs (AMD EPYC).", "Together these used 8.4 vCPU-minutes."]}}